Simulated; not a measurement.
{"formula": "Rb2SrPu3O12", "space_group": "P-1", "property": "refractive index and optical absorption", "method": {"name": "r²SCAN by independent particles, moved to HSE06's gap, without excitons, local fields, phonons or spin–orbit coupling", "program": "dft", "known_error": "We have no test on magnets, and in our tests on 54 other crystals with direct gaps over 1.2 eV, it missed the refractive index measured below the gap by 3% on average."}, "notes": ["Spin–orbit coupling, which is left out, splits a partly filled f shell, and may change the gap and this spectrum markedly.", "The onsets share the error of HSE06's gap. We have no test on such magnets, and in our tests on four magnetic dioxides of actinides HSE06 missed the measured gap by 0.3 eV on average.", "Coordinates of k are in the reciprocal axes of the conventional cell.", "The remaining notes are on the crystal's structure and ground state.", "A partly filled 5f shell has several states in r²SCAN, and a calculation can end in one that is up to 0.1 eV per atom above the lowest, with another gap and another ranking of the magnetic orders. An order of the 5f electrons can distort a crystal far more here than it really does: in our tests it strained a cubic one by 3.5%.", "r²SCAN puts the filled 5f levels of plutonium too high and the empty ones too low, so the real gap may be much wider than r²SCAN's, as it was by 1.5 to 2 eV in our tests of three dioxides.", "With spin–orbit coupling a gap in r²SCAN is usually too narrow, so it needn't be nearer the real one than the gap without.", "r²SCAN can choose the wrong magnetic order, or give one to a crystal that really has none."], "caution": "Some of these results are doubtful; see the notes after them.", "values": {"refractive_index_at_long_wavelengths": 2.08, "electronic_permittivity": 4.32, "refractive_index_at_589_nm": 2.19, "refractive_index_at_589_nm_by_polarisation": {"at 25° from a": 2.09, "at 42° from b": 2.22, "at 47° from c": 2.25}, "birefringence_at_long_wavelengths": 0.083, "birefringence_at_589_nm": 0.167, "abbe_number": 11, "onset_of_direct_absorption_at_1_per_μm_eV": 2.81, "onset_above_band_gap_eV": 0.08, "onset_of_direct_absorption_at_10_per_μm_eV": 3.61, "direct_absorption_at_589_nm_per_μm": 0, "efficiency_of_an_ideal_solar_cell_0.5_μm_thick_by_direct_absorption_percent": 6.1}, "structure": {"cell": {"a": 7.175, "b": 7.318, "c": 7.351, "alpha": 65.31, "beta": 64.82, "gamma": 65.03}, "sites": [["Rb", "2i", 0.348, 0.3935, 0.3968], ["Sr", "1a", 0, 0, 0], ["Pu", "1b", 0, 0, 0.5], ["Pu", "1c", 0, 0.5, 0], ["Pu", "1d", 0.5, 0, 0], ["O", "2i", 0.0045, 0.6882, 0.6832], ["O", "2i", 0.1954, 0.9861, 0.6065], ["O", "2i", 0.2005, 0.6026, 0.9835], ["O", "2i", 0.2269, 0.2581, 0.882], ["O", "2i", 0.2362, 0.8793, 0.2539], ["O", "2i", 0.4854, 0.8693, 0.8523]], "relaxed_in": "r²SCAN", "starting_structure": "a calculated one from the Alexandria database"}, "ground_state": {"method": "r²SCAN", "program": "dft", "energy_above_hull_meV_per_atom": 18, "magnetic_order": "ferrimagnetic"}, "notes_on_the_results": {"notes": ["Every transition is moved up by 1.66 eV, which makes the least direct gap 2.81 eV, as in HSE06. The band gap in HSE06 is 2.73 eV, and without phonons nothing is absorbed between the two.", "The transition across r²SCAN's least direct gap, at the zone-boundary point k = (0, 0.5, 0.5), is weak: its Kane energy 2|p|²/m is 0.06 eV, as a mean over polarisations. No transition at that point up to 3.0 eV higher has a mean Kane energy of 1 eV.", "Some polarisation reaches 1 per μm at 2.81 eV, and at 3.65 eV all of them do, a spread of 0.84 eV. The first polarisation lies at 45° from b and the last at 37° from b, 76° apart. In between, the strongest absorption falls back to 1.9 per μm, at 2.94 eV.", "Up to 10 eV, the mean ε₂, smoothed by 0.1 eV, has peaks of 4.1 at 4.0 eV, 3.0 at 6.6 eV, 3.3 at 7.5 eV and 2.6 at 9.8 eV.", "Sunlight (AM1.5G) offers 3.7 mA/cm² above the band gap of 2.73 eV, of which a film 500 nm thick on a mirror, with no reflection at its front, absorbs 2.8 by direct transitions. With only the radiative loss of a perfect absorber with that gap, a film's efficiency would be 6.1%. That is as uncertain as the absorption near the edge.", "The shift exceeds the gap that it corrects, so the strength of the absorption near the edge is uncertain. Where that absorption is strong, the index is uncertain too, even at long wavelengths. In a magnet one shift for all transitions is crude, and those within an ion's own shell, which colour many such crystals, are missing. With Pu, spin–orbit coupling could lower the edge by anything from almost nothing to about 1.2 eV, and no value from this spectrum is corrected for that. If p, d or f levels of Pu form a band edge, spin–orbit coupling mixes them, which can brighten a weak or forbidden transition, though not one that parity forbids, and can shrink the spread between polarisations. r²SCAN misplaces the f levels of Pu, so the transitions from or to them are unreliable.", "The remaining notes are on the crystal's structure and ground state.", "The crystal's relaxation began in space group R-3m with 18 atoms in the primitive cell, and didn't keep that symmetry.", "The ground state's moments on plutonium are the spins alone, without the orbital moments that spin–orbit coupling brings. The real moments on plutonium, and their order, may be quite different, or they may vanish.", "Against the structure on which the magnetic orders were first compared, the lowest one's relaxation strains the crystal by up to 3.5% and shifts atoms by up to 1.10 Å."]}, "run_times": {"this_property": ["HSE06 single point with band energies, 2 runs (18 atoms, 3×3×3 k-mesh, bands at 7 k-points, spin-polarised): 9.0 to 18 min each on 16 vCPUs.", "PBEsol+U single point, 2 runs (18 atoms, 12 k-points, spin-polarised): 28 to 79 s each on 4 vCPUs (Intel Xeon).", "PBEsol+U search for the lowest filling of the orbitals (18 atoms, 12 k-points, spin-polarised, light settings): 1.9 min on 4 vCPUs (Intel Xeon).", "r²SCAN single point with independent-particle optics, 2 runs (18 atoms, 150 k-points, spin-polarised): 1.7 min (1 k-point for the optics, 66 empty bands) and 12 min (103 empty bands, k·p interpolation between the k-points) on 16 vCPUs (AMD EPYC).", "Together these used 11 vCPU-hours."]}}